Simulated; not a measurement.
{"formula": "SrCaLaSbO6", "space_group": "Pc", "property": "large polarons", "method": {"name": "r²SCAN, by Fröhlich's model and Feynman's solution of it, from the band masses, the Born charges and the vibrations at Γ", "program": "dft", "known_error": "In our tests on six simple semiconductors and halides, the electrons' coupling lay within 20% of the value that follows from measurements in five (listed by Devreese, arXiv:cond-mat/0004497) and was half of it in CuCl (whose measured phonon we took from memory), and holes, edges of d or f bands and compounds of Pb, Bi or Po weren't tested."}, "notes": ["Spin–orbit coupling is left out. Where an edge is made of the levels of Sb, other than s levels, it can change that carrier's mass severalfold, and the other values change with the mass.", "Masses are in electron masses, at the polar phonons' energy from each band edge, and α is the Fröhlich coupling. The model leaves out short-range forces, which can trap a carrier whatever its α.", "Here k is in the reciprocal vectors of the cell that is given.", "The remaining notes are on the crystal's structure and ground state.", "The gap in r²SCAN is typically 20 to 30% too narrow, by our tests."], "values": {"electron_frohlich_coupling": 2.55, "electron_polaron_binding_meV": 155, "electron_polaron_mass_m_e": 1.1, "hole_frohlich_coupling": null, "hole_polaron_binding_meV": null, "hole_polaron_mass_m_e": null, "mean_longitudinal_polar_phonon_meV": 59}, "structure": {"cell": {"a": 5.767, "b": 5.931, "c": 10.051, "beta": 124.88}, "sites": [["Sr", "2a", 0, 0.2077, 0], ["Ca", "2a", 0.2615, 0.2449, 0.7501], ["La", "2a", 0.5228, 0.3019, 0.4978], ["Sb", "2a", 0.7616, 0.2488, 0.2505], ["O", "2a", 0.0984, 0.2163, 0.4804], ["O", "2a", 0.4425, 0.291, 0.0194], ["O", "2a", 0.5315, 0.0674, 0.3018], ["O", "2a", 0.6254, 0.481, 0.8066], ["O", "2a", 0.878, 0.0326, 0.6934], ["O", "2a", 0.9918, 0.4433, 0.2071]], "relaxed_in": "r²SCAN", "starting_structure": "a calculated one from the Alexandria database"}, "ground_state": {"method": "r²SCAN", "program": "dft", "energy_above_hull_meV_per_atom": 0, "magnetic_order": "none"}, "notes_on_the_results": {"notes": ["ε∞ is 3.81 and ε₀ is 16.9, and 1/ε∞ − 1/ε₀, as a mean over directions, is 0.203. The longitudinal polar modes that screen most lie between 24 and 85 meV. One mean stands for them only roughly.", "Electrons, at Γ: the conductivity mass is 0.64, and α uses ⟨√m⟩² = 0.64. Summed over the polar modes, α is 2.55, and with a mean phonon of 59 meV the length √(ħ/2mω) is 10.0 Å. The polaron is bound by 155 meV, and its mass is 1.1.", "Holes, at a point near k = (0.04, 0.5, −0.38): the conductivity mass is 4.7, and α uses ⟨√m⟩² = 5.4, over 2 bands. Summed over the polar modes, α is 7.47, and with a mean phonon of 58 meV the length √(ħ/2mω) is 3.5 Å. The polaron is bound by 515 meV, and its mass is 220. With the band's anisotropy, the coupling is taken to add to the polaron's mass as α = 8.58 would in a round band. The bands' mixing, which is left out, would make the polaron heavier. By direction and band, the masses run from about 1.8 to 20 or more, so one mass stands for them only roughly. The polaron's binding and mass are unsure, since so strongly coupled a carrier may well trap itself and hop, which a large polaron's model doesn't describe. None of these numbers for the holes counts as a value, since in r²SCAN another valley at the zone-boundary point k = (0.5, 0, 0), or a flat stretch of the band, lies within 0.05 eV of their edge, and the model leaves that out."]}, "run_times": {"this_property": ["r²SCAN DFPT Γ-point phonons, permittivity and Born charges with their ground state (20 atoms, 36 k-points, further k-points of its own for the field's response): 54 s on 16 vCPUs (AMD EPYC).", "r²SCAN single point with band energies, 2 runs (20 atoms, 36 k-points): 16 s (bands at 196 k-points) and 24 s (bands at 105 k-points) on 16 vCPUs.", "r²SCAN single point with band energies, 3 runs (20 atoms, 36 k-points): from 26 s (bands at 20 k-points) to 33 s (bands at 25 k-points) on 4 vCPUs (Intel Xeon), summing to 91 s.", "Together these used 31 vCPU-minutes."]}}